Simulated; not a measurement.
{"formula": "NbO2", "space_group": "I4_1/a", "property": "the elastic constants, and the bulk, shear and Young's moduli", "method": {"name": "small strains, starting from the crystal as relaxed in revPBE", "program": "our DFT code", "run_in": "revPBE", "as_run": ["Our DFT code strained the relaxed crystal, in revPBE."], "in_general": "The cell is strained slightly along each independent direction, its atoms are relaxed, and the elastic constants are read from the stresses, in the ground state's own method and magnetic order. The moduli are Hill's means for a dense polycrystal at 0 K. They say how a perfect crystal gives at first, and nothing of when it yields or breaks. Our DFT code, VASP or ABINIT gives the forces and stresses, and our own scripts fit the constants to them. Outside our DFT code they also relax the atoms, and they correct VASP's stress for its cutoff."}, "notes": ["Our DFT code strained the relaxed crystal, in revPBE."], "structure": {"origin_choice": 2, "cell": {"a": 13.865, "c": 6.066}, "sites": [["Nb", "16f", 0.1135, 0.1243, 0.4738], ["Nb", "16f", 0.125, 0.3843, 0.2187], ["O", "16f", 0.0134, 0.374, -0.0126], ["O", "16f", 0.0254, 0.3759, 0.5041], ["O", "16f", 0.1249, 0.0226, 0.7486], ["O", "16f", 0.1252, 0.0138, 0.258]], "relaxed_in": "revPBE", "starting_structure": "a measured one from the Crystallography Open Database"}, "values": {"bulk_modulus_in_GPa": 196, "shear_modulus_in_GPa": 79, "Young's_modulus_in_GPa": 208}, "notes_on_the_results": {"notes": ["Elastic constants in GPa (atoms relaxed under strains of about 1%, x along a and y in the plane of a and b): C₁₁ = 308, C₁₂ = 125, C₁₃ = 143, C₃₃ = 326, C₄₄ = 82.7, C₆₆ = 56.4, C₁₆ = −0.2.", "A polycrystal, by Hill's mean: bulk modulus 196 GPa, shear modulus 78.6 GPa, Young's modulus 208 GPa, Poisson's ratio 0.32."]}, "run_times": {"this_calculation": ["Our DFT code, revPBE relaxation in a fixed cell for the elastic constants, 5 runs (48 atoms, 81 k-points): from 18 s (2 steps) to 4.8 min (7 steps) on 16 vCPUs, summing to 16 min."]}}